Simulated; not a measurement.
{"formula": "Ag5Au2Bi", "space_group": "Immm", "property": "plasma frequency and Fermi velocity", "method": {"name": "r²SCAN", "program": "The DFT code and BoltzTraP2 26.3.1", "known_error": "In our tests on 28 metals, its plasma frequencies missed the measured ones by 13% in the median and were mostly too high, most of all in the magnets Fe and FeSn, at 1.7 and 2.6 times the measured."}, "notes": ["BoltzTraP2 interpolated the bands from 4445 irreducible k-points. The sums over the Fermi surface are at 300 K, without spin–orbit coupling. The plasma frequency is Drude's, unscreened. All electrons are taken to have one mean free path λ, which isn't calculated. Correlations that make electrons heavier are left out."], "values": {"plasma_frequency_eV": 6.31, "rms_fermi_velocity_1e5_m_per_s": 10.0, "resistivity_times_mean_free_path_1e-16_ohm_m2": 13.1, "lowest_plasma_frequency_eV": 6.01, "highest_plasma_frequency_eV": 6.49, "resistivity_times_mean_free_path_along_best_axis_1e-16_ohm_m2": 12.8, "resistivity_times_mean_free_path_along_worst_axis_1e-16_ohm_m2": 13.3}, "structure": {"cell": {"a": 3.021, "b": 9.173, "c": 11.098}, "sites": [["Ag", "2a", 0, 0, 0], ["Ag", "8l", 0, 0.2757, 0.3682], ["Au", "4i", 0, 0, 0.2507], ["Bi", "2d", 0.5, 0, 0.5]], "relaxed_in": "r²SCAN", "starting_structure": "a calculated one from the Alexandria database"}, "ground_state": {"method": "r²SCAN", "program": "dft", "energy_above_hull_meV_per_atom": 105, "magnetic_order": "none"}, "notes_on_the_results": {"notes": ["The plasma frequency is 6.49 eV along c, 6.42 along b and 6.01 along a, with a root mean square of 6.31. On their own k-mesh, these sums have 0.29 states per eV and atom at the Fermi level.", "The resistivity times λ is 12.8 × 10⁻¹⁶ Ω m² along b, 13.2 along c and 13.3 along a, with a harmonic mean of 13.1."]}, "run_times": {"this_property": ["r²SCAN single point with band energies (8 atoms, 324 k-points, bands at 102 k-points): 35 s on 4 vCPUs (Intel Xeon).", "r²SCAN single point with band energies, 13 runs (8 atoms, 324 k-points): from 10 s (bands at 889 k-points) to 23 s (bands at 320 k-points) on 16 vCPUs, summing to 3.3 min.", "BoltzTraP2, band interpolation and Boltzmann transport, 4 runs (8 atoms, 5 bands): from 10 s (102 irreducible k-points) to 19 s (1,642 irreducible k-points) on 4 vCPUs (Intel Xeon), summing to 51 s.", "BoltzTraP2, band interpolation and Boltzmann transport (8 atoms, 5 bands, 4,445 irreducible k-points): 73 s on 32 vCPUs (AMD EPYC).", "Together these used 98 vCPU-minutes."]}}